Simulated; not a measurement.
{"subject": "Segregation of S in place of Si to the coincidence interface of C54 TiSi2(001) with Ru(0001)", "series": ["Guests in place of Si at the coincidence interface of C54 TiSi2(001) with Ru(0001), in which the guest changes", "S in place of Si at the interfaces of TiSi2 (C54), in which the other material or the faces that meet changes"], "method": "Plane-wave PAW r²SCAN, at a cutoff of 450 eV, with no spin–orbit coupling, zero-point energy or entropy. The periodic cell has 132 sites and one guest for every 0.79 nm² of the interface, 9.5 Å from its images. Its size is fixed, and its second interface, whose atoms are held, is 14.9 Å away across the TiSi2. The learned potential PET-MAD proposed forms at the interface from 35 starts. r²SCAN relaxed 4 of those forms, mostly the likeliest to be lowest. The perfect crystal, in a cell of 96 sites, was searched likewise. Throughout, the perfect crystal included, the guest replaces one Si atom. It may prefer another sort of site, which isn't compared here. A guest beside a vacancy wasn't tried, and a large one may lie lower there. Nor was it tried on the sites of the Ru or inside that, where it may lie lower. Relaxations ran to 0.015 eV/Å, looser than the program's default, on 6 k-points with a Gaussian smearing of 0.25 eV. Each energy is a single point on 31 k-points, at a smearing of 0.15 eV, with a search for lower electronic states, extrapolated to no smearing. In those the program solves a few k-points and interpolates to the rest, which isn't its default, and the search's trials take a coarser mesh. The other cells' meshes are about as dense. The other methods are such single points on r²SCAN's lowest structures, scaled to their own volume of TiSi2: PBEsol (360 eV, lengths × 0.996) and RPBE (360 eV, lengths × 1.0114). Neighbours are an element's atoms up to 1.25 times as far as its nearest. A segregation energy is a form's energy less that of the guest's lowest form in the perfect crystal, so a negative one means that the interface binds it. Whether the guest would dissolve or precipitate isn't tested.", "known_errors": "In our tests on 6 cases at interfaces, twice the area moved the lowest segregation energy by 0.04 eV on average (8% of the mean size, and at most 0.11 eV), and the change in the work of separation by 0.07 eV on average (8% of the mean size, and at most 0.18 eV). Harder searches on other potentials found a form over 0.05 eV lower, in the bulk or at the interface, in none of 20 random cases, and on the faces in 4 of 20. None of those tests had a compound wire or SiO2. ", "lab_check": "Too few measurements could be compared to pass or fail our segregation energies at interfaces. Against the only one, a loosely measured enthalpy at Al's interface with Al₂O₃, r²SCAN bound the guest too weakly, by 57% of the measured size.", "clean_interface": {"method": "r²SCAN", "surface_cells_of_wire_and_partner": [1, 3], "angle_between_their_shortest_lattice_vectors_deg": 29.9, "wire_strain_percent": 0, "partner_principal_strains_percent": [2.0, 1.4], "wire_thickness_A": 14.9, "partner_thickness_A": 8.4, "wire_atoms_in_a_full_layer": 12, "wire_atoms_added_at_the_interface": 0, "wires_outer_layers": [{"atoms": 12, "spacing_from_the_partners_first_layer_A": 1.99}], "pairs_across_the_interface": {"Si-Ru": {"shortest_A": 2.45, "within_3.08_A": {"pairs_per_nm2": 30.5, "mean_A": 2.51}}, "Ti-Ru": {"shortest_A": 2.61, "within_3.67_A": {"pairs_per_nm2": 15.3, "mean_A": 2.63}}}, "work_of_separation_J_m2": 4.92, "work_of_parting_one_layer_within_the_wire_J_m2": 3.43, "found_by": "learned potentials' searches over translations and the number of the wire's formula units, with the lowest forms relaxed in r²SCAN. The orientation and termination were chosen, and the interface was kept sharp."}, "in_the_perfect_crystal": [{"form": "in place of Si", "r²SCAN": {"site_without_the_guest": {"neighbours": "5 Si at a mean 2.66 Å and 5 Ti at a mean 2.67 Å", "Voronoi_volume_A3": 13.9}, "guest_to_neighbours_A": {"Ti": [2.47, 2.48, 2.66, 2.66, 2.74], "Si": [2.63, 2.64, 2.71, 2.92, 2.92, 3.22, 3.22, 3.24, 3.25]}, "guest_Voronoi_volume_A3": 14.2, "largest_move_of_the_host_A": 0.13, "guest_Bader_charge_e": -1.15}}], "at_the_interface": [{"form": "in place of Si, 3.2 Å from the plane (the roomiest site)", "such_places_per_nm2": 5.09, "r²SCAN": {"site_without_the_guest": {"neighbours": "5 Si at a mean 2.69 Å and 5 Ti at a mean 2.66 Å", "Voronoi_volume_A3": 14.1}, "guest_to_neighbours_A": {"Ti": [2.43, 2.45, 2.64, 2.67, 2.75], "Si": [2.57, 2.71, 2.9, 2.91, 2.93, 3.18, 3.21]}, "guest_Voronoi_volume_A3": 14.4, "largest_move_of_the_host_A": 0.18, "guest_Bader_charge_e": -1.17, "segregation_energy_eV": -0.19}}, {"form": "in place of Si, 3.2 Å from the plane", "such_places_per_nm2": 5.09, "r²SCAN": {"site_without_the_guest": {"neighbours": "5 Ti at a mean 2.66 Å and 5 Si at a mean 2.68 Å", "Voronoi_volume_A3": 14.1}, "guest_to_neighbours_A": {"Ti": [2.43, 2.44, 2.64, 2.69, 2.72], "Si": [2.58, 2.73, 2.86, 2.89, 2.94, 3.19, 3.2]}, "guest_Voronoi_volume_A3": 14.3, "largest_move_of_the_host_A": 0.17, "guest_Bader_charge_e": -1.17, "segregation_energy_eV": -0.16}}, {"form": "in place of Si, 0.9 Å from the plane", "such_places_per_nm2": 5.09, "r²SCAN": {"site_without_the_guest": {"neighbours": "3 Ru at a mean 2.51 Å, 4 Ti at a mean 2.72 Å and 5 Si at a mean 2.82 Å", "Voronoi_volume_A3": 13.6}, "guest_to_neighbours_A": {"Ru": [2.42, 2.45, 2.73], "Ti": [2.52, 2.62, 2.66, 2.69], "Si": [2.78, 2.84, 2.87, 2.97, 3.29, 3.34]}, "guest_Voronoi_volume_A3": 13.9, "largest_move_of_the_host_A": 0.21, "guest_Bader_charge_e": -0.97, "segregation_energy_eV": 0.75}}, {"form": "in place of Si, 0.9 Å from the plane (the tightest site)", "such_places_per_nm2": 5.09, "r²SCAN": {"site_without_the_guest": {"neighbours": "3 Ru at a mean 2.51 Å, 4 Ti at a mean 2.72 Å and 5 Si at a mean 2.82 Å", "Voronoi_volume_A3": 13.6}, "guest_to_neighbours_A": {"Ru": [2.41, 2.48, 2.5], "Ti": [2.53, 2.6, 2.63, 2.83], "Si": [2.75, 2.9, 2.95, 2.97, 3.28]}, "guest_Voronoi_volume_A3": 13.9, "largest_move_of_the_host_A": 0.18, "guest_Bader_charge_e": -0.95, "segregation_energy_eV": 0.76}}], "lowest_form": {"segregation_energy_eV": {"r²SCAN": -0.19, "PBEsol": -0.15, "RPBE": -0.19}, "agreement": "The methods agree on the sign. In r²SCAN, PBEsol and RPBE the interface binds the guest. They span 0.04 eV, or 21% of the largest."}, "cohesion": {"method": "The cell is parted between its two materials by 13 Å of vacuum, with a dipole correction, and relaxed. The change in the work of separation is the guest's energy on the faces less that in its lowest form at the interface (Rice and Wang's measure), so a positive one strengthens it and a negative one embrittles it. This is ideal brittle parting, with no plasticity, and it matters only as far as the guest gathers there. r²SCAN relaxed 4 of the potential's forms on the faces. The two materials stay joined at the cell's second interface.", "lab_check": "This sort missed its lab check, of the sign of a guest's effect on adhesion. With the guest in the lowest form that counted on either face, r²SCAN (in some cases r²SCAN+rVV10) had the right sign in 12 of 13 cases where it lowers a measured adhesion, and in 6 of 11 where it raises one (3 of 11 before we found values on oxides' faces unsound, and stopped counting them). With the guest kept on the wire's face those were 9 of 13 and 9 of 11. Most of the measurements are loose, and a bare face can be far more reactive than a real one.", "with_the_guest_on_the_face_of_the_wire": {"form": "1.3 Å beyond the outermost plane of the face of TiSi2, with one Si site left empty 1.9 Å away", "r²SCAN": {"site_without_the_guest": {"neighbours": "3 Si at a mean 2.55 Å and 4 Ti at a mean 2.71 Å"}, "guest_off_that_site_A": 1.9, "guest_to_neighbours_A": {"Si": [2.12], "Ti": [2.57, 2.67]}, "largest_move_of_the_host_A": 0.44, "guest_Bader_charge_e": -1.34, "change_in_work_function_eV": 0.29, "segregation_energy_eV": -1.62}, "change_in_work_of_separation_eV_per_guest": {"r²SCAN": -1.42, "PBEsol": -0.88, "RPBE": -1.42}, "at_this_coverage": {"r²SCAN": {"J_m2": -0.29, "percent_of_the_clean_work": -5.9}}, "agreement": "The methods agree on the sign. In r²SCAN, PBEsol and RPBE it lowers the work of this parting, which may not be the easiest. They span 0.54 eV, or 38% of the largest."}, "with_the_guest_on_the_face_of_the_other_material": "No form there counted, so there's no value, though that parting may be the easier one.", "notes_on_the_results": {"doubts": ["The clean TiSi2 parts more easily within itself, so this isn't where the joint would break, and its own atoms may also gain by staying on the other face."]}}, "structure": {"about": "The lowest form at the interface, relaxed in r²SCAN, in Å, from the guest outwards. The interface is normal to z.", "cell": [[9.515, 0.0, 0.0], [4.715, 8.265, 0.0], [-1.969, -2.081, 23.231]], "atoms": "S 0.00 0.00 0.00; Ti 0.00 1.33 2.04; Ti 1.24 -0.63 -2.01; Si -1.14 0.82 -2.15; Ti 0.09 -2.64 0.10; Ti -2.28 1.39 0.07; Si -2.35 -1.35 0.05; Ti 2.38 1.37 0.09; Si 0.00 -1.57 2.44; Si 2.58 -1.34 0.07; Si 0.09 2.93 0.07; Si -1.18 -2.09 -2.08; Si 1.21 2.11 -2.09; Si 2.39 0.01 2.34; Si -2.43 0.02 2.31; Ti -3.49 -0.64 -2.07; Si 1.31 -3.36 -2.06; Ti -2.38 -2.73 2.14; Ti 2.38 -2.74 2.14; Ti -1.15 3.48 -2.08; Si -2.35 2.68 2.30; Ru -0.85 -0.07 4.18; Si 2.36 2.70 2.32; Si 3.67 0.76 -2.06; Ti -1.11 -0.65 -4.20; Si 1.30 0.75 -4.19; Si 3.63 -2.06 -2.08; Ru 1.48 1.29 4.27; Si -4.72 0.00 0.06; Si -0.03 -4.14 2.30; Si -2.37 4.11 0.05; Si 2.41 4.11 0.06; Ru 1.55 -1.47 4.27; Si 1.24 -2.03 -4.18; Si -1.15 2.13 -4.24; Ru -0.86 2.65 4.22; Si -3.44 -3.37 -2.07; Ru -0.87 -2.87 4.32; Ti 4.75 1.41 2.14; Ti -4.68 -2.73 0.10; Ti 3.63 3.49 -2.07; Si -4.74 -1.42 2.32; Si -3.47 0.75 -4.20; Si -1.06 -3.39 -4.21; Ru -3.23 -1.47 4.25; Ru -3.26 1.29 4.29; Si 4.83 2.82 0.06; Ti 3.65 -0.64 -4.20; Ti 1.24 3.49 -4.21; Ru 3.91 -0.08 4.22; Si -3.52 -2.04 -4.20; Si 3.60 2.09 -4.20; Ru 1.54 -4.22 4.19; Ru 3.88 2.66 4.25; Si 0.12 -1.32 -6.33; Ru -0.09 1.29 6.36; Ti 0.07 1.41 -6.33; Ru -0.07 -1.46 6.38; Si 5.95 2.09 -2.06; Si -4.76 -4.11 2.33; Si -2.35 0.02 -6.34; Ru -3.21 -4.21 4.22; Si 2.41 0.02 -6.33; Ru 2.31 -0.07 6.39; Ru -2.45 -0.08 6.39; Ti -2.29 -2.72 -6.33; Ru 2.29 2.66 6.38; Si -2.29 2.82 -6.34; Ti 2.46 -2.71 -6.32; Ru -2.47 2.67 6.37; Ru 2.31 -2.85 6.37; Si 2.48 2.81 -6.33; Ru -2.46 -2.84 6.37; Si 0.01 4.16 -6.34; Ru -5.62 -2.84 4.30; Ru -0.04 -4.22 6.39; Si -5.83 -3.38 -4.20; Si -4.64 -1.32 -6.33; Ru 4.67 1.29 6.37; Ti 4.83 1.41 -6.33; Ti 6.00 3.49 -4.19; Ru -4.83 -1.47 6.39; Si 0.02 0.03 -8.45; Ru -0.86 -0.08 8.45; Ru 1.49 1.29 8.48; Ru 1.52 -1.46 8.45; Si -2.25 -1.34 -8.46; Ru -0.88 2.67 8.45; Si 0.11 2.80 -8.46; Ti -2.32 1.42 -8.49; Ti 0.08 -2.72 -8.49; Si 2.51 -1.33 -8.46; Ti 2.44 1.42 -8.49; Si 4.77 4.15 -6.34; Ru -0.86 -2.84 8.47; Ru -4.81 -4.22 6.38; Ru -3.24 -1.46 8.45; Ru -3.26 1.29 8.47; Ru 3.89 -0.08 8.45; Ru 1.54 -4.22 8.45; Ru 3.87 2.67 8.45; Si 4.78 0.03 -8.45; Si 2.37 4.16 -8.45; Ru -3.22 -4.22 8.45; Ti -4.67 -2.71 -8.49; Si 4.86 2.80 -8.46; Ru -5.62 -2.84 8.47; Ti 1.21 -0.74 -10.54; Ru -0.08 -1.46 10.55; Ru -0.08 1.31 10.63; Si -1.22 0.69 -10.71; Ru 2.30 -0.07 10.59; Ru -2.46 -0.07 10.59; Si 1.20 1.99 -10.71; Si -1.16 -2.14 -10.71; Ru 2.28 2.67 10.55; Ti -1.19 3.39 -10.54; Ti -3.55 -0.74 -10.54; Ru -2.48 2.67 10.55; Ru 2.32 -2.83 10.63; Ru -2.43 -2.83 10.63; Si 3.54 0.69 -10.71; Ru -0.06 -4.20 10.59; Si 3.60 -2.14 -10.71; Ti 3.57 3.39 -10.54; Ru 4.68 1.31 10.63; Ru -4.84 -1.46 10.55; Si 1.14 4.83 -10.71; Si 7.13 4.17 -8.45; Ru -4.81 -4.20 10.59; Si 5.96 1.99 -10.71; Si 5.90 4.83 -10.71"}, "run_times": ["relaxations with the learned potential PET-MAD, which propose the guest's sites, 3 runs (96 to 132 atoms): 54 to 193 s each on 16 vCPUs (AMD EPYC, Intel Xeon).", "r²SCAN relaxation, 17 runs (96 to 132 atoms): 79 to 2,006 s each on 8 vCPUs (AMD EPYC, AMD EPYC 9755, Intel Xeon).", "r²SCAN single point, with a search for lower electronic states, in the DFT code, 2 runs (96 atoms): 330 to 766 s each on 8 vCPUs (AMD EPYC, Intel Xeon).", "PBEsol stresses of the perfect crystal, for its lattice, in the DFT code (6 atoms): 76 s on 16 vCPUs (AMD EPYC).", "PBEsol single point, with a search for lower electronic states, in the DFT code, 2 runs (96 atoms): 158 to 216 s each on 8 vCPUs (AMD EPYC).", "RPBE stresses of the perfect crystal, for its lattice, in the DFT code (6 atoms): 59 s on 16 vCPUs (AMD EPYC).", "RPBE single point, with a search for lower electronic states, in the DFT code, 2 runs (96 atoms): 176 to 179 s each on 8 vCPUs (AMD EPYC, Intel Xeon).", "r²SCAN single point, with a search for lower electronic states, in the DFT code, 7 runs (132 atoms): 497 to 1,546 s each on 16 vCPUs (AMD EPYC, Intel Xeon).", "PBEsol single point, with a search for lower electronic states, in the DFT code, 3 runs (132 atoms): 231 to 1,139 s each on 16 vCPUs (AMD EPYC, Intel Xeon).", "PBEsol single point, with a search for lower electronic states, in the DFT code, 2 runs (132 atoms): 18 to 25 s each on one H200.", "RPBE single point, with a search for lower electronic states, in the DFT code, 4 runs (132 atoms): 219 to 380 s each on 16 vCPUs (AMD EPYC, Intel Xeon).", "r²SCAN single point, with a search for lower electronic states, in the DFT code (132 atoms): 56 s on one H200.", "RPBE single point, with a search for lower electronic states, in the DFT code (132 atoms): 22 s on one H200."]}